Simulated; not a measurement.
{"material": "amorphous SiO₂/largely crystalline HfO₂ with an oxide layer of 75% Dy and 25% B", "family": "dipole layers between amorphous silica and largely crystalline hafnia", "design": {"dopant": "Dy", "codopant": "B", "share": 25}, "added_cations_1e14_per_cm2": {"B": 1.81, "Dy": 5.44}, "method": "Learned potentials made this structure. NEP89 quenched the two films, and PET-MAD relaxed them, and then, with every mass set to 25 u, melted the middle of the stack at 5000 K, held it at 3200 K for 4.5 ps, cooled it to 1400 K in 9 ps and then to 100 K, and relaxed it. r²SCAN in our DFT code at 500 eV (PAW, Γ point, dipole correction) then relaxed it for up to 12 steps, towards 0.12 eV/Å. Atoms tagged 0 stayed where the potentials put them, and those tagged 2 moved as one body. The undoped stacks' and crystalline oxides' values were calculated beforehand in our DFT code, with the same PAW files. A threshold shift is the vacuum step of a blank, which is the same stack with a layer of HfO₂, less this stack's. The learned potential is poor for open 4f shells, so it melted Y in place of Dy, and only the DFT relaxation tells the two apart. There Dy is trivalent, with its 4f electrons held in the core, so their levels are left out of the gap.", "check_against_measurements": "This method missed its check: for six elements, differences between mean shifts were 0.32 V off, where 0.25 was allowed and predicting no change gives 0.44. That supports a large change's direction, and not its size. The other quantities are unchecked. No measured shift was compared for B. Measured with Dy alone, in other stacks: about −0.25 V from a 1 nm cap, of which an unknown share reached the interface (Van Elshocht et al., Journal of Vacuum Science and Technology B 27, 209, 2009).", "limits": "There is no silicon channel, gate metal or fixed charge, and the layer was put at the interface by hand. The potentials have no explicit long-range electrostatics. PET-MAD's energies favour large dipoles more than r²SCAN's do, so it probably exaggerates differences between layers. The slab's free faces can set its gap. The melt's height is fixed by an assumed volume for each oxide, which the added thickness mostly repeats.", "note": "This is one small glass. Its step scatters from glass to glass by 0.6 to 1.2 V, depending on the layer, so only the mean of many is a prediction. A state's shares are as our DFT code divides it among the atoms, and another division would give other shares.", "caution": "Some of these results are doubtful; see the notes after them.", "zero_of_the_shifts": "The blank only adds HfO₂ to HfO₂, which should shift nothing, yet its vacuum step lies 0.26 ± 0.05 V from that of the stack with no layer, for an unknown cause. So the zero of these shifts is unsure by about that much, and those from the blank were mostly more negative than the measured ones. This layer's mean shift is negative from the blank and positive from the stack with no layer, so the calculation doesn't show which way it moves a threshold.", "threshold_shift_of_all_cells_V": {"mean": -0.259, "standard_error": 0.069, "cells": 128, "mean_from_the_stack_with_no_layer": 0.006}, "r2SCAN": {"vacuum_step_hafnia_less_silica_eV": -1.142, "slab_gap_eV": 4.014, "highest_filled_state_shares": {"O": 0.94, "Si": 0.01, "Hf": 0.02, "Dy": 0.03, "B": 0.0}, "lowest_empty_state_shares": {"O": 0.4, "Si": 0.0, "Hf": 0.6, "Dy": 0.0, "B": 0.0}, "threshold_shift_V": 0.135, "largest_force_left_eV_per_angstrom": 1.566, "dopants": {"B": {"effective_coordination_number": 3.44, "oxygen_bond_angstrom": 1.426, "share_of_its_oxygens_on_Si": 0.33, "share_of_its_oxygens_on_Hf": 0.17}, "Dy": {"effective_coordination_number": 4.82, "oxygen_bond_angstrom": 2.233, "share_of_its_oxygens_on_Si": 0.41, "share_of_its_oxygens_on_Hf": 0.5}}, "Si_O_Si_bridges": 44, "oxygens_on_one_Si": 8, "O_O_bonds": 0}, "structure_from_the_learned_potentials": {"cell_angstrom": [10.5, 10.5, 29.0], "elements": "O Si O Si O O O O O O Si O Si O O O O Si O Si O O O Si O O Si O O O O Si Si Si O O Si O Si O O O O O O O Si Si Si O Si O Si Si O Si O O O O Si O Si Si O O O O O O Si O O Hf O O Hf Hf Hf Hf O Hf O O Hf O Hf Hf Hf Hf O Hf O O O Hf O O Hf Hf O O O O O O O O O O O Hf Hf O O O O O Hf O Hf Hf O Hf Hf O O O Hf O O O O O O O Hf O O O O O O O Dy Dy O O O B Dy B Dy O O Dy O O Dy O O O O O", "tags": "01110011101001001010010001100110000011100011000111010000011110111111101121121222211212222111122112211222212212121121222121121112222112111112121111111111111111111111", "positions_angstrom": [[3.092, 1.121, 7.553], [1.122, 9.272, 10.578], [5.351, 5.82, 9.761], [6.348, 10.417, 10.35], [2.183, 6.984, 5.761], [3.866, 6.94, 7.802], [1.815, 2.183, 9.61], [2.449, 9.247, 11.558], [3.12, 1.367, 11.84], [9.058, 6.115, 8.471], [3.7, 10.282, 11.823], [5.565, 9.463, 7.394], [1.804, 0.98, 8.518], [0.362, 5.374, 10.288], [3.583, 2.873, 5.738], [0.832, 9.074, 6.4], [9.285, 1.679, 10.233], [8.568, 6.41, 6.96], [1.753, 10.058, 9.297], [7.041, 9.083, 7.956], [3.903, 4.361, 8.036], [2.608, 7.394, 14.737], [1.005, 6.893, 8.073], [4.42, 4.039, 6.521], [9.868, 6.897, 6.071], [7.751, 6.103, 10.995], [7.505, 0.715, 13.161], [9.535, 0.22, 5.392], [8.294, 2.97, 8.021], [0.716, 2.056, 12.077], [4.757, 10.292, 10.575], [8.001, 0.454, 5.924], [0.483, 0.132, 6.126], [3.167, 1.306, 5.947], [6.786, 10.088, 5.187], [8.024, 4.979, 6.338], [1.763, 5.455, 11.161], [6.212, 4.806, 12.225], [7.76, 4.587, 11.61], [7.524, 7.674, 7.202], [7.779, 2.079, 5.746], [0.487, 0.898, 7.573], [6.957, 9.116, 9.56], [0.26, 7.945, 10.18], [7.997, 10.326, 7.454], [5.934, 3.531, 6.728], [3.774, 6.914, 6.158], [7.988, 2.325, 9.485], [2.05, 2.398, 11.187], [4.453, 10.037, 13.224], [7.532, 3.424, 6.67], [5.593, 7.506, 11.902], [3.947, 5.738, 8.909], [5.308, 9.598, 5.797], [4.627, 8.132, 5.446], [0.841, 7.464, 6.549], [4.285, 0.281, 5.38], [6.757, 1.256, 9.508], [7.096, 0.001, 11.774], [10.49, 10.173, 11.298], [9.954, 1.139, 11.601], [4.343, 5.45, 5.693], [10.454, 6.587, 9.272], [6.08, 6.217, 11.166], [7.568, 3.535, 10.435], [1.627, 6.415, 12.428], [2.301, 3.944, 11.587], [2.833, 5.945, 10.049], [9.057, 1.148, 12.961], [1.712, 0.873, 5.315], [1.276, 7.193, 13.883], [8.93, 4.1, 12.604], [3.642, 3.091, 21.807], [8.699, 6.641, 19.721], [0.259, 4.77, 16.626], [8.842, 8.337, 23.761], [3.757, 10.213, 19.709], [10.139, 3.086, 23.389], [2.228, 8.338, 22.288], [4.891, 3.086, 23.391], [6.363, 10.086, 21.999], [6.137, 9.517, 17.374], [2.161, 4.482, 15.207], [8.891, 6.585, 21.804], [5.22, 0.607, 14.874], [8.842, 1.339, 23.761], [10.139, 6.586, 23.389], [10.14, 10.085, 23.39], [7.476, 1.336, 22.286], [1.098, 4.528, 18.422], [10.437, 8.043, 16.777], [3.779, 2.942, 19.727], [7.67, 8.357, 20.205], [8.891, 10.085, 21.804], [3.593, 8.339, 23.765], [6.247, 4.958, 18.189], [2.348, 1.354, 20.139], [3.593, 4.843, 23.765], [2.227, 4.839, 22.29], [3.583, 6.454, 19.576], [4.783, 6.601, 18.004], [0.783, 4.836, 23.812], [3.593, 1.34, 23.764], [8.843, 4.838, 23.762], [1.114, 6.588, 22.0], [5.217, 9.022, 15.673], [8.893, 3.087, 21.803], [6.036, 8.336, 23.809], [0.091, 10.353, 18.657], [6.364, 3.086, 22.0], [4.06, 2.18, 14.714], [4.89, 10.086, 23.39], [1.372, 1.289, 17.991], [7.575, 4.896, 20.203], [6.035, 1.336, 23.812], [5.754, 0.808, 16.755], [1.114, 3.087, 22.002], [1.114, 10.088, 22.001], [7.477, 4.836, 22.286], [5.308, 4.336, 16.587], [2.226, 1.338, 22.29], [1.11, 8.464, 18.315], [8.082, 9.68, 17.702], [7.476, 8.337, 22.286], [8.83, 9.946, 19.552], [2.571, 3.058, 18.071], [8.101, 1.295, 20.054], [3.642, 10.088, 21.806], [4.89, 6.586, 23.39], [6.363, 6.586, 21.999], [3.642, 6.589, 21.805], [4.876, 4.649, 19.654], [7.352, 10.138, 14.351], [0.785, 8.337, 23.813], [7.726, 6.4, 17.944], [4.89, 1.379, 19.56], [8.746, 3.194, 19.551], [5.32, 6.072, 14.6], [0.035, 2.693, 18.711], [0.785, 1.336, 23.813], [2.37, 4.816, 20.132], [6.035, 4.835, 23.811], [5.205, 9.123, 19.033], [7.621, 3.495, 18.021], [9.032, 6.188, 16.157], [9.478, 9.289, 15.237], [10.484, 3.749, 14.39], [0.323, 6.064, 14.666], [1.105, 1.252, 16.056], [0.769, 4.805, 15.247], [6.11, 7.964, 13.977], [9.205, 4.098, 13.974], [3.707, 6.098, 16.023], [2.612, 8.286, 20.074], [10.01, 5.085, 19.442], [5.944, 4.004, 14.557], [8.206, 4.464, 14.829], [2.074, 6.479, 18.127], [1.919, 2.44, 14.488], [8.094, 7.691, 15.002], [10.169, 8.055, 19.613], [6.519, 1.882, 13.689], [2.548, 10.039, 18.054], [0.328, 8.495, 13.792]]}, "structure_after_r2SCAN": {"cell_angstrom": [10.5, 10.5, 29.0], "elements": "O Si O Si O O O O O O Si O Si O O O O Si O Si O O O Si O O Si O O O O Si Si Si O O Si O Si O O O O O O O Si Si Si O Si O Si Si O Si O O O O Si O Si Si O O O O O O Si O O Hf O O Hf Hf Hf Hf O Hf O O Hf O Hf Hf Hf Hf O Hf O O O Hf O O Hf Hf O O O O O O O O O O O Hf Hf O O O O O Hf O Hf Hf O Hf Hf O O O Hf O O O O O O O Hf O O O O O O O Dy Dy O O O B Dy B Dy O O Dy O O Dy O O O O O", "tags": "01110011101001001010010001100110000011100011000111010000011110111111101121121222211212222111122112211222212212121121222121121112222112111112121111111111111111111111", "positions_angstrom": [[3.092, 1.121, 7.553], [1.016, 9.269, 10.525], [5.356, 5.948, 9.682], [6.224, 10.396, 10.243], [2.183, 6.984, 5.761], [3.866, 6.94, 7.802], [1.679, 2.185, 9.593], [2.323, 9.148, 11.504], [3.024, 1.242, 11.637], [9.058, 6.115, 8.471], [3.587, 10.183, 11.672], [5.565, 9.463, 7.394], [1.804, 0.98, 8.518], [0.355, 5.343, 10.234], [3.583, 2.873, 5.738], [0.832, 9.074, 6.4], [9.1, 1.76, 10.274], [8.568, 6.41, 6.96], [1.73, 10.048, 9.279], [7.041, 9.083, 7.956], [3.903, 4.361, 8.036], [2.063, 7.266, 14.868], [1.005, 6.893, 8.073], [4.42, 4.039, 6.521], [9.868, 6.897, 6.071], [7.653, 6.086, 10.944], [7.246, 0.805, 13.063], [9.535, 0.22, 5.392], [8.294, 2.97, 8.021], [0.604, 2.011, 12.104], [4.64, 10.178, 10.417], [8.001, 0.454, 5.924], [0.483, 0.132, 6.126], [3.167, 1.306, 5.947], [6.786, 10.088, 5.187], [8.024, 4.979, 6.338], [1.721, 5.378, 11.146], [5.966, 4.905, 12.085], [7.486, 4.55, 11.458], [7.524, 7.674, 7.202], [7.779, 2.079, 5.746], [0.487, 0.898, 7.573], [6.935, 9.091, 9.552], [0.154, 7.944, 10.143], [7.997, 10.326, 7.454], [5.934, 3.531, 6.728], [3.774, 6.914, 6.158], [7.824, 2.315, 9.434], [1.951, 2.336, 11.18], [4.325, 9.925, 13.071], [7.532, 3.424, 6.67], [5.528, 7.628, 11.864], [3.947, 5.738, 8.909], [5.308, 9.598, 5.797], [4.627, 8.132, 5.446], [0.841, 7.464, 6.549], [4.285, 0.281, 5.38], [6.63, 1.207, 9.345], [6.94, 0.101, 11.653], [10.378, 10.212, 11.191], [9.798, 1.142, 11.581], [4.343, 5.45, 5.693], [10.44, 6.573, 9.255], [6.011, 6.357, 11.111], [7.202, 3.519, 10.284], [1.502, 6.281, 12.443], [2.234, 3.871, 11.573], [2.846, 5.875, 10.084], [8.871, 1.086, 12.933], [1.712, 0.873, 5.315], [0.879, 7.024, 13.817], [8.581, 3.941, 12.454], [2.854, 2.529, 21.606], [7.931, 6.081, 19.517], [-0.559, 4.663, 16.506], [8.055, 7.775, 23.56], [2.939, 9.584, 19.496], [9.351, 2.524, 23.188], [1.44, 7.777, 22.087], [4.103, 2.525, 23.19], [5.575, 9.525, 21.798], [5.397, 10.079, 17.449], [1.514, 4.276, 15.315], [8.104, 6.024, 21.602], [4.86, 0.732, 14.678], [8.054, 0.777, 23.56], [9.351, 6.024, 23.188], [9.352, 9.524, 23.189], [6.688, 0.774, 22.084], [0.297, 4.042, 18.207], [9.809, 7.929, 16.458], [2.977, 2.378, 19.463], [6.916, 7.796, 20.001], [8.103, 9.523, 21.603], [2.805, 7.777, 23.563], [5.575, 4.445, 17.968], [1.622, 0.807, 19.935], [2.805, 4.281, 23.564], [1.439, 4.278, 22.088], [2.817, 5.878, 19.407], [4.076, 6.093, 17.952], [-0.004, 4.275, 23.61], [2.805, 0.778, 23.563], [8.055, 4.276, 23.561], [0.326, 6.026, 21.799], [4.769, 9.376, 15.705], [8.105, 2.525, 21.602], [5.248, 7.774, 23.608], [-0.59, 9.852, 18.672], [5.576, 2.524, 21.799], [3.381, 1.996, 14.401], [4.102, 9.524, 23.189], [0.557, 0.756, 17.808], [6.781, 4.361, 19.998], [5.247, 0.774, 23.611], [5.283, 1.276, 16.468], [0.326, 2.525, 21.801], [0.326, 9.527, 21.8], [6.689, 4.274, 22.085], [4.754, 4.115, 16.231], [1.438, 0.776, 22.088], [0.405, 7.971, 18.079], [7.258, 9.612, 17.648], [6.688, 7.775, 22.085], [8.101, 9.405, 19.425], [1.751, 2.523, 17.814], [7.272, 0.759, 19.903], [2.854, 9.526, 21.604], [4.102, 6.024, 23.188], [5.575, 6.024, 21.798], [2.855, 6.028, 21.604], [4.104, 4.02, 19.359], [7.037, 10.273, 14.266], [-0.003, 7.775, 23.612], [7.077, 5.852, 17.697], [4.05, 0.806, 18.893], [7.988, 2.653, 19.374], [4.785, 6.108, 14.511], [-0.765, 2.19, 18.425], [-0.003, 0.774, 23.612], [1.599, 4.222, 19.907], [5.247, 4.274, 23.61], [4.454, 8.75, 18.73], [6.838, 2.91, 17.883], [8.363, 6.238, 15.901], [9.157, 9.291, 14.856], [9.924, 3.574, 14.351], [-0.18, 5.903, 14.494], [0.279, 0.73, 15.852], [0.134, 4.664, 15.203], [5.558, 8.057, 14.006], [8.716, 3.993, 13.833], [3.131, 5.766, 15.949], [1.858, 7.756, 19.884], [9.269, 4.502, 19.346], [5.486, 4.081, 14.214], [7.681, 4.468, 14.587], [1.338, 5.999, 17.969], [1.268, 2.234, 14.552], [7.638, 7.748, 14.63], [9.377, 7.445, 19.238], [6.194, 1.984, 13.443], [1.784, 9.521, 17.807], [-0.017, 8.328, 13.512]]}, "notes_on_the_results": {"known_limit": "Where our DFT code holds a lanthanide's 4f shell in the core, it uses pslibrary's PAW files with an added f projector. That projector was set by agreement with VASP, so a repeat in VASP isn't wholly independent. "}, "run_times": ["melt and quench of 2 cells with the learned potential PET-MAD, 64 runs (164 atoms): 3,274 to 5,510 s each on 4 vCPUs (AMD EPYC).", "r²SCAN relaxation in our DFT code, 128 runs (164 atoms): 138 to 979 s each on 16 vCPUs (AMD EPYC, Intel Xeon).", "HSE06 single point in our DFT code, 4 runs (164 atoms): 504 to 807 s each on 16 vCPUs (AMD EPYC)."]}